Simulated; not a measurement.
{"material": "amorphous Cu₄₄Zr₄₄Al₈Co₂Hf₂", "nominal_atomic_percent": {"Al": 8.0, "Co": 2.0, "Cu": 44.0, "Hf": 2.0, "Zr": 44.0}, "how_its_cells_were_made": "The learned potential PET-OMat-S 1.0 cooled 6 melts of about 100 atoms (starting temperature 2100 to 2200 K) at 23 to 24 K/ps, with its pressure corrected to DFT's, to 45% of their starting temperature, and then to 300 K in a few ps. VASP, in r²SCAN at one k-point, with collinear spin from a ferromagnetic start, then relaxed each glass's atoms and volume at 0 K. So fast a quench leaves more disorder than a real glass has, and the composition may really crystallise or unmix.", "cell": "Number 2 of 6. One cell's values scatter about the glass's.", "atoms_in_the_cell": {"Al": 8, "Co": 2, "Cu": 44, "Hf": 2, "Zr": 44}, "structure": {"method": "A learned potential's quench, relaxed in r²SCAN by VASP.", "cubic_cell_side_angstrom": 11.98, "positions_angstrom": {"Al": [[6.61, 8.96, 2.4], [9.69, 8.93, 8.83], [1.26, 6.13, 10.73], [1.29, 1.06, 10.35], [8.86, 2.61, 8.58], [6.15, 0.76, 4.77], [3.23, 8.82, 4.8], [4.08, 4.22, 6.33]], "Co": [[10.09, 6.92, 2.73], [10.67, 10.94, 9.87]], "Cu": [[3.96, 6.36, 10.59], [0.91, 9.78, 5.22], [8.11, 1.75, 6.17], [5.97, 11.63, 11.43], [4.63, 4.27, 9.06], [6.54, 5.42, 8.13], [0.94, 0.74, 0.96], [5.82, 2.28, 2.74], [6.28, 3.26, 4.95], [9.69, 3.41, 10.97], [10.89, 5.24, 6.67], [0.18, 0.75, 8.03], [6.3, 5.66, 10.7], [10.94, 5.72, 10.99], [2.49, 3.62, 10.34], [4.8, 3.91, 11.5], [6.91, 0.7, 9.21], [3.19, 6.27, 5.35], [10.04, 2.11, 1.34], [3.5, 9.91, 7.07], [3.02, 6.95, 2.91], [2.69, 11.47, 8.98], [6.88, 3.28, 10.04], [3.94, 11.39, 5.01], [0.71, 10.18, 1.13], [5.26, 7.39, 4.11], [9.64, 6.72, 5.09], [4.1, 9.19, 2.43], [11.38, 11.55, 5.98], [7.3, 7.51, 5.73], [4.35, 0.37, 7.21], [1.99, 11.69, 6.51], [5.95, 5.53, 5.67], [1.95, 4.89, 3.47], [10.76, 1.45, 9.87], [1.01, 10.33, 10.63], [5.86, 1.77, 0.4], [8.45, 8.68, 3.91], [1.45, 8.82, 2.98], [7.68, 9.47, 7.3], [8.83, 7.03, 7.48], [1.03, 1.29, 5.16], [6.75, 11.75, 6.9], [1.95, 7.96, 6.92]], "Hf": [[6.01, 9.81, 5.18], [2.92, 8.56, 9.49]], "Zr": [[8.25, 10.24, 10.94], [7.04, 7.9, 9.52], [11.84, 3.83, 8.94], [6.01, 2.5, 7.49], [8.18, 11.53, 1.92], [11.16, 8.45, 11.25], [4.88, 7.52, 7.17], [8.43, 4.54, 6.3], [10.72, 2.23, 6.12], [0.3, 6.43, 1.64], [3.16, 11.11, 11.84], [8.33, 7.49, 0.53], [2.4, 8.18, 0.48], [2.45, 2.24, 7.73], [0.43, 10.0, 8.08], [5.17, 11.69, 2.2], [2.11, 11.48, 3.1], [9.28, 11.7, 7.98], [5.42, 10.47, 8.92], [10.77, 11.63, 0.15], [10.28, 9.06, 6.0], [10.62, 9.31, 2.57], [2.83, 4.97, 0.81], [7.63, 5.96, 3.35], [8.46, 2.47, 3.54], [4.39, 1.58, 10.1], [0.56, 7.1, 4.81], [8.84, 5.45, 9.63], [8.7, 11.34, 4.85], [8.34, 1.26, 11.25], [3.27, 2.01, 1.16], [1.2, 4.17, 5.86], [5.42, 6.61, 1.2], [4.69, 4.7, 3.36], [10.7, 4.52, 3.96], [0.74, 2.66, 2.86], [11.7, 6.99, 8.34], [9.79, 4.88, 1.22], [7.07, 4.0, 0.87], [10.95, 0.32, 3.33], [2.46, 5.59, 8.23], [0.26, 3.34, 11.94], [5.37, 9.03, 11.73], [3.53, 2.08, 4.46]]}}, "density": {"method": "The volume that VASP's r²SCAN gave after the learned potential's quench.", "known_error": "Against 31 measured amorphous metals it was 3% high on average, and its root-mean-square error in a change was 9%.", "g_per_cm3": 7.24}}